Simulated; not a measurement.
{"formula": "CaAgP", "space_group": "Pnma", "property": "relaxed structure and formation energy", "method": {"name": "r²SCAN", "program": "dft", "known_error": "On compounds other than oxides and halides in our tests, it missed measured formation enthalpies by 0.06 eV per atom and volumes by 1.6% on average. Its competing phases and elements may have used any of our builds. Put on one zero, their energies agreed within 0.13 meV per atom in nine of ten, but about one magnetic run in fifty ended in another state."}, "notes": ["A learned potential took the relaxation's first steps, and DFT finished it. No distortion of lower symmetry was looked for, except any that an order of spins or orbitals brings, so the crystal may be unstable against one.", "The hull is built from a list of measured and predicted phases of these elements, in the same method. Most of those were relaxed by a learned potential and then loosely by DFT, which in a few left the potential's cell as it was.", "In our tests the cohesive energies of 22 transition metals missed by 0.4 eV per atom on average, and a compound carries its elements' errors in proportion.", "The formation energy is relative to fcc Ca, fcc Ag and black P (measured enthalpies usually start from red P or else from white P, which lies higher)."], "caution": "Some of these results are doubtful; see the notes after them.", "values": {"formation_energy_eV_per_atom": -0.864, "energy_above_hull_meV_per_atom": 12, "cohesive_energy_eV_per_atom": 3.64, "band_gap_eV": 0.58, "gap_is_direct": false, "least_direct_gap_eV": 0.6, "density_g_per_cm3": 4.96, "volume_Å3_per_atom": 19.96, "magnetic_order": "none", "dimensions_of_bonding": 3, "is_polar": false, "nearest_neighbours_Å": {"Ag–P": 2.66, "Ca–P": 2.93}, "neighbours": {"Ca": "5 P (1 at 2.93, 2 at 2.95 and 2 at 3.02 Å) and 6 Ag at 3.12 to 3.40 Å", "Ag": "4 P (1 at 2.66, 2 at 2.67 and 1 at 2.82 Å), 2 Ag at 3.06 Å and 6 Ca at 3.12 to 3.40 Å [AgP₄ tetrahedron, angles 97 to 116°]", "P": "4 Ag (1 at 2.66, 2 at 2.67 and 1 at 2.82 Å) and 5 Ca (1 at 2.93, 2 at 2.95 and 2 at 3.02 Å)"}, "shortest_distances_of_other_pairs_Å": {"Ca–Ca": 3.63}, "lowest_mixture_of_other_formulas": [{"formula": "CaP", "space_group": "P-62m", "share_of_atoms": 0.667, "formation_energy_eV_per_atom": -1.283, "structure_is_from": "the Materials Project"}, {"formula": "Ag", "share_of_atoms": 0.333}], "energy_above_that_mixture_meV_per_atom": -9}, "measured": ["Measured on CaAgP (P-62m): volume 19.93 Å³/atom (diffraction)."], "structure": {"cell": {"a": 7.143, "b": 4.18, "c": 8.02}, "sites": [["Ca", "4c", 0.0313, 0.25, 0.1828], ["Ag", "4c", 0.141, 0.25, 0.5596], ["P", "4c", 0.2527, 0.25, 0.8759]], "relaxed_in": "r²SCAN", "before_relaxation": {"source": "a calculated one from the Open Quantum Materials Database", "space_group": "Pnma", "cell": {"a": 7.153, "b": 4.199, "c": 8.054}, "sites": [["Ca", "4c", 0.0307, 0.25, 0.1824], ["Ag", "4c", 0.143, 0.25, 0.5601], ["P", "4c", 0.2526, 0.25, 0.8761]]}}, "notes_on_the_results": {"notes": ["With a gap as narrow as this crystal's, r²SCAN can put the wrong valley lowest, as it does in Ge.", "Through its 5 P, Ca shares edges with 6 Ca and 6 Ag, and corners with 8 Ca (Ca–P–Ca 135 to 139°) and 8 Ag. Through its 4 P, Ag shares edges with 6 Ca and 2 Ag, and corners with 8 Ca and 8 Ag (Ag–P–Ag 103 to 128°).", "The crystal lies 12 meV per atom above another structure of this formula, a measured one (COD 7209300) in space group P-62m. That structure has a formation energy of −0.876 eV per atom and 19.9 Å³ per atom, and is listed with 9 atoms in its primitive cell. On its own mesh of k-points, that structure's gap is 0.2 eV in r²SCAN (a full calculation, which looks between those k-points, may find it up to 1 eV narrower, or closed).", "The relaxed crystal is itself among the listed phases, one built by analogy with a form of CaAgSb.", "No moments survive from a start with parallel spins.", "The band gap is indirect, from Γ to a point near k = (0, 0, 0.07). At their nearest, the two edges' k-points lie 0.05 Å⁻¹ apart. The least direct gap lies at a point near k = (0, 0, 0.04). Here k is in the reciprocal axes of the conventional cell.", "At its size, the gap in r²SCAN is typically 20 to 40% too narrow, by our tests, and can be under half the real one."]}, "run_times": {"relaxation_and_ground_state": ["The learned potential PET-MAD, first guess at the structure, which DFT may not use (12 atoms): 12 s on 4 vCPUs (Intel Xeon).", "r²SCAN single point, 3 runs (12 atoms): from 15 s (54 k-points, spin-polarised) to 17 s (192 k-points) on 4 vCPUs (AMD EPYC), summing to 47 s.", "r²SCAN relaxation (12 atoms, 72 k-points, 4 steps): 21 s on 4 vCPUs (AMD EPYC).", "r²SCAN single point with band energies (12 atoms, 108 k-points, bands at 116 k-points): 11 s on 16 vCPUs (AMD EPYC).", "r²SCAN single point with band energies, 4 runs (12 atoms, 108 k-points): from 11 s (bands at 7 k-points) to 14 s (bands at 14 k-points) on 4 vCPUs (AMD EPYC), summing to 51 s.", "Together these used 12 vCPU-minutes."]}}